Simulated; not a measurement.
{"series": "dissociative adsorption, as the face changes (reaction: Al(CH₃)₃(g) → Al(CH₃)₂* + CH₃*; crystal: GaAs; cover of the other sites: none)", "what_changes": "the face", "about": "These values are gathered from the members' own records, and the series may have further members that aren't given here. A pair of members is compared in the methods that have both. The methods disagree on it if two put it in opposite orders, each by more than any stated margin, and it's otherwise too close to tell if one is within that margin. Signs are counted likewise. A percentage is null where the mean size is within the margin. Agreement between methods doesn't show that they're right.", "quantities": [{"quantity": "the barrier from the lowest earlier minimum on the surface to the saddle, in eV", "methods_and_checks": ["Plane-wave PAW DFT on slabs in the DFT code, with no zero-point terms. A learned potential proposed the structures, r²SCAN+rVV10 converged them, and any other method is a single point on those. This sort of step missed our check against measurements. Against 3 measured activation energies of hydrides' and HCl's sticking on Si(001) and Ge(001), with zero-point terms added and the lowest of our mechanisms for each, r²SCAN+rVV10 was off by 0.33 eV on average (98% of their mean size), and too low in each. On the same structures the error was 0.26 eV (77%) in HSE06-D3(BJ), 0.21 eV (62%) in rev-vdW-DF2, 0.19 eV (57%) in RPBE. An apparent activation energy of sticking is only a rough measure of the saddle's energy from the gas. RPBE has no dispersion term, so can put a state that dispersion binds, as it does a large adsorbed molecule, far too high. The methods' agreement is therefore also counted without it."], "members": [{"member": "(001)-c(4×4)α, at the two atoms of one dimer (bare Ga and bare As)", "r²SCAN+rVV10": 0.05, "HSE06-D3(BJ)": 0.02, "rev-vdW-DF2": 0.05, "RPBE": 0.02}, {"member": "(001)-c(4×4)β, at the two atoms of one dimer (bare As and bare As)", "r²SCAN+rVV10": 1.4, "HSE06-D3(BJ)": 1.41, "rev-vdW-DF2": 1.45, "RPBE": 1.63}, {"member": "(001)-β2(2×4), at the two atoms of one dimer (bare As and bare As)", "note": "Its own record lists a doubt.", "r²SCAN+rVV10": 1.84, "HSE06-D3(BJ)": 1.9, "rev-vdW-DF2": 1.62, "RPBE": 1.6}, {"member": "(110), at two bonded surface atoms (bare Ga and bare As)", "note": "In its lowest product a fragment is also bonded to a further atom of the surface, and other members may have missed such a form.", "r²SCAN+rVV10": 0.25, "HSE06-D3(BJ)": 0.25, "rev-vdW-DF2": 0.24, "RPBE": 0.11, "ωB97M-V": 0.19}, {"member": "(111)A-2×2, at two bonded surface atoms (bare Ga and bare As)", "r²SCAN+rVV10": 0.14, "HSE06-D3(BJ)": 0.12, "rev-vdW-DF2": 0.16, "RPBE": 0.15, "ωB97M-V": 0.07}, {"member": "(111)B-2×2, at two atoms of one trimer (bare As and bare As)", "r²SCAN+rVV10": 1.44, "HSE06-D3(BJ)": 1.45, "rev-vdW-DF2": 1.41, "RPBE": 1.63}], "agreement": {"margin": 0.03, "all methods but RPBE": {"on_each_member's_sign": {"agree": 5, "disagree": 0, "too_close_to_tell": 1}, "on_each_pair's_order": {"agree": 14, "disagree": 1}}, "all methods": {"on_each_member's_sign": {"agree": 5, "disagree": 0, "too_close_to_tell": 1}, "on_each_pair's_order": {"agree": 11, "disagree": 2, "too_close_to_tell": 2}}, "HSE06-D3(BJ) against r²SCAN+rVV10": {"on_each_member's_sign": {"agree": 5, "disagree": 0, "too_close_to_tell": 1}, "on_each_pair's_order": {"agree": 15, "disagree": 0}, "mean_difference": 0.005, "mean_absolute_difference_as_percent_of_the_mean_size": 2.5, "mean_absolute_difference_in_changes_between_members_as_percent_of_their_mean_size": 3.9}, "rev-vdW-DF2 against r²SCAN+rVV10": {"on_each_member's_sign": {"agree": 6, "disagree": 0}, "on_each_pair's_order": {"agree": 14, "disagree": 1}, "mean_difference": -0.0317, "mean_absolute_difference_as_percent_of_the_mean_size": 6.4, "mean_absolute_difference_in_changes_between_members_as_percent_of_their_mean_size": 10.8}, "ωB97M-V against r²SCAN+rVV10": {"on_each_member's_sign": {"agree": 2, "disagree": 0}, "on_each_pair's_order": {"agree": 1, "disagree": 0}, "mean_difference": -0.065, "mean_absolute_difference_as_percent_of_the_mean_size": 33.3, "mean_absolute_difference_in_changes_between_members_as_percent_of_their_mean_size": 9.1}, "RPBE against r²SCAN+rVV10": {"on_each_member's_sign": {"agree": 5, "disagree": 0, "too_close_to_tell": 1}, "on_each_pair's_order": {"agree": 11, "disagree": 1, "too_close_to_tell": 3}, "mean_difference": 0.00333, "mean_absolute_difference_as_percent_of_the_mean_size": 16.4, "mean_absolute_difference_in_changes_between_members_as_percent_of_their_mean_size": 24.1}}}, {"quantity": "the largest rise on the whole way from the reactants to the products, any desorption included, in eV", "methods_and_checks": ["Plane-wave PAW DFT on slabs in the DFT code, with no zero-point terms. A learned potential proposed the structures, r²SCAN+rVV10 converged them, and any other method is a single point on those. This sort of step missed our check against measurements. Against 3 measured activation energies of hydrides' and HCl's sticking on Si(001) and Ge(001), with zero-point terms added and the lowest of our mechanisms for each, r²SCAN+rVV10 was off by 0.33 eV on average (98% of their mean size), and too low in each. On the same structures the error was 0.26 eV (77%) in HSE06-D3(BJ), 0.21 eV (62%) in rev-vdW-DF2, 0.19 eV (57%) in RPBE. An apparent activation energy of sticking is only a rough measure of the saddle's energy from the gas. RPBE has no dispersion term, so can put a state that dispersion binds, as it does a large adsorbed molecule, far too high. The methods' agreement is therefore also counted without it."], "members": [{"member": "(001)-c(4×4)α, at the two atoms of one dimer (bare Ga and bare As)", "r²SCAN+rVV10": 0.05, "HSE06-D3(BJ)": 0.02, "rev-vdW-DF2": 0.05, "RPBE": 0.07}, {"member": "(001)-c(4×4)β, at the two atoms of one dimer (bare As and bare As)", "r²SCAN+rVV10": 1.4, "HSE06-D3(BJ)": 1.41, "rev-vdW-DF2": 1.45, "RPBE": 1.75}, {"member": "(001)-β2(2×4), at the two atoms of one dimer (bare As and bare As)", "note": "Its own record lists a doubt.", "r²SCAN+rVV10": 1.84, "HSE06-D3(BJ)": 1.9, "rev-vdW-DF2": 1.62, "RPBE": 1.6}, {"member": "(110), at two bonded surface atoms (bare Ga and bare As)", "note": "In its lowest product a fragment is also bonded to a further atom of the surface, and other members may have missed such a form.", "r²SCAN+rVV10": 0.25, "HSE06-D3(BJ)": 0.25, "rev-vdW-DF2": 0.24, "RPBE": 0.11, "ωB97M-V": 0.19}, {"member": "(111)A-2×2, at two bonded surface atoms (bare Ga and bare As)", "r²SCAN+rVV10": 0.14, "HSE06-D3(BJ)": 0.12, "rev-vdW-DF2": 0.16, "RPBE": 0.4, "ωB97M-V": 0.07}, {"member": "(111)B-2×2, at two atoms of one trimer (bare As and bare As)", "r²SCAN+rVV10": 1.44, "HSE06-D3(BJ)": 1.45, "rev-vdW-DF2": 1.41, "RPBE": 1.82}], "agreement": {"margin": 0.03, "all methods but RPBE": {"on_each_member's_sign": {"agree": 5, "disagree": 0, "too_close_to_tell": 1}, "on_each_pair's_order": {"agree": 14, "disagree": 1}}, "all methods": {"on_each_member's_sign": {"agree": 5, "disagree": 0, "too_close_to_tell": 1}, "on_each_pair's_order": {"agree": 11, "disagree": 4}}, "HSE06-D3(BJ) against r²SCAN+rVV10": {"on_each_member's_sign": {"agree": 5, "disagree": 0, "too_close_to_tell": 1}, "on_each_pair's_order": {"agree": 15, "disagree": 0}, "mean_difference": 0.005, "mean_absolute_difference_as_percent_of_the_mean_size": 2.5, "mean_absolute_difference_in_changes_between_members_as_percent_of_their_mean_size": 3.9}, "rev-vdW-DF2 against r²SCAN+rVV10": {"on_each_member's_sign": {"agree": 6, "disagree": 0}, "on_each_pair's_order": {"agree": 14, "disagree": 1}, "mean_difference": -0.0317, "mean_absolute_difference_as_percent_of_the_mean_size": 6.4, "mean_absolute_difference_in_changes_between_members_as_percent_of_their_mean_size": 10.8}, "ωB97M-V against r²SCAN+rVV10": {"on_each_member's_sign": {"agree": 2, "disagree": 0}, "on_each_pair's_order": {"agree": 1, "disagree": 0}, "mean_difference": -0.065, "mean_absolute_difference_as_percent_of_the_mean_size": 33.3, "mean_absolute_difference_in_changes_between_members_as_percent_of_their_mean_size": 9.1}, "RPBE against r²SCAN+rVV10": {"on_each_member's_sign": {"agree": 6, "disagree": 0}, "on_each_pair's_order": {"agree": 12, "disagree": 3}, "mean_difference": 0.105, "mean_absolute_difference_as_percent_of_the_mean_size": 27.1, "mean_absolute_difference_in_changes_between_members_as_percent_of_their_mean_size": 34.4}}}, {"quantity": "the saddle's energy from the gas, in eV", "methods_and_checks": ["Plane-wave PAW DFT on slabs in the DFT code, with no zero-point terms. A learned potential proposed the structures, r²SCAN+rVV10 converged them, and any other method is a single point on those. This sort of step missed our check against measurements. Against 3 measured activation energies of hydrides' and HCl's sticking on Si(001) and Ge(001), with zero-point terms added and the lowest of our mechanisms for each, r²SCAN+rVV10 was off by 0.33 eV on average (98% of their mean size), and too low in each. On the same structures the error was 0.26 eV (77%) in HSE06-D3(BJ), 0.21 eV (62%) in rev-vdW-DF2, 0.19 eV (57%) in RPBE. An apparent activation energy of sticking is only a rough measure of the saddle's energy from the gas. RPBE has no dispersion term, so can put a state that dispersion binds, as it does a large adsorbed molecule, far too high. The methods' agreement is therefore also counted without it."], "members": [{"member": "(001)-c(4×4)α, at the two atoms of one dimer (bare Ga and bare As)", "r²SCAN+rVV10": -0.92, "HSE06-D3(BJ)": -1.09, "rev-vdW-DF2": -0.65, "RPBE": 0.07}, {"member": "(001)-c(4×4)β, at the two atoms of one dimer (bare As and bare As)", "r²SCAN+rVV10": 0.75, "HSE06-D3(BJ)": 0.58, "rev-vdW-DF2": 0.88, "RPBE": 1.75}, {"member": "(001)-β2(2×4), at the two atoms of one dimer (bare As and bare As)", "note": "Its own record lists a doubt.", "r²SCAN+rVV10": 0.65, "HSE06-D3(BJ)": 0.55, "rev-vdW-DF2": 0.76, "RPBE": 1.54}, {"member": "(110), at two bonded surface atoms (bare Ga and bare As)", "note": "In its lowest product a fragment is also bonded to a further atom of the surface, and other members may have missed such a form.", "r²SCAN+rVV10": -0.98, "HSE06-D3(BJ)": -1.17, "rev-vdW-DF2": -0.69, "RPBE": 0.11, "ωB97M-V": -1.03}, {"member": "(111)A-2×2, at two bonded surface atoms (bare Ga and bare As)", "r²SCAN+rVV10": -0.75, "HSE06-D3(BJ)": -0.92, "rev-vdW-DF2": -0.45, "RPBE": 0.4, "ωB97M-V": -0.79}, {"member": "(111)B-2×2, at two atoms of one trimer (bare As and bare As)", "r²SCAN+rVV10": 0.83, "HSE06-D3(BJ)": 0.65, "rev-vdW-DF2": 0.88, "RPBE": 1.82}], "agreement": {"margin": 0.03, "all methods but RPBE": {"on_each_member's_sign": {"agree": 6, "disagree": 0}, "on_each_pair's_order": {"agree": 13, "disagree": 0, "too_close_to_tell": 2}}, "all methods": {"on_each_member's_sign": {"agree": 3, "disagree": 3}, "on_each_pair's_order": {"agree": 12, "disagree": 1, "too_close_to_tell": 2}}, "HSE06-D3(BJ) against r²SCAN+rVV10": {"on_each_member's_sign": {"agree": 6, "disagree": 0}, "on_each_pair's_order": {"agree": 14, "disagree": 0, "too_close_to_tell": 1}, "mean_difference": -0.163, "mean_absolute_difference_as_percent_of_the_mean_size": 20.1, "mean_absolute_difference_in_changes_between_members_as_percent_of_their_mean_size": 3.1}, "rev-vdW-DF2 against r²SCAN+rVV10": {"on_each_member's_sign": {"agree": 6, "disagree": 0}, "on_each_pair's_order": {"agree": 14, "disagree": 0, "too_close_to_tell": 1}, "mean_difference": 0.192, "mean_absolute_difference_as_percent_of_the_mean_size": 23.6, "mean_absolute_difference_in_changes_between_members_as_percent_of_their_mean_size": 12.5}, "ωB97M-V against r²SCAN+rVV10": {"on_each_member's_sign": {"agree": 2, "disagree": 0}, "on_each_pair's_order": {"agree": 1, "disagree": 0}, "mean_difference": -0.045, "mean_absolute_difference_as_percent_of_the_mean_size": 5.2, "mean_absolute_difference_in_changes_between_members_as_percent_of_their_mean_size": 4.3}, "RPBE against r²SCAN+rVV10": {"on_each_member's_sign": {"agree": 3, "disagree": 3}, "on_each_pair's_order": {"agree": 14, "disagree": 1}, "mean_difference": 1.02, "mean_absolute_difference_as_percent_of_the_mean_size": 125.2, "mean_absolute_difference_in_changes_between_members_as_percent_of_their_mean_size": 10.4}}}, {"quantity": "the adsorption energy, in eV", "methods_and_checks": ["Plane-wave PAW DFT on slabs in the DFT code, with no zero-point terms. A learned potential proposed the structures, r²SCAN+rVV10 converged them, and any other method is a single point on those. This sort of step missed our check against measurements. Against 3 measured activation energies of hydrides' and HCl's sticking on Si(001) and Ge(001), with zero-point terms added and the lowest of our mechanisms for each, r²SCAN+rVV10 was off by 0.33 eV on average (98% of their mean size), and too low in each. On the same structures the error was 0.26 eV (77%) in HSE06-D3(BJ), 0.21 eV (62%) in rev-vdW-DF2, 0.19 eV (57%) in RPBE. An apparent activation energy of sticking is only a rough measure of the saddle's energy from the gas. RPBE has no dispersion term, so can put a state that dispersion binds, as it does a large adsorbed molecule, far too high. The methods' agreement is therefore also counted without it."], "members": [{"member": "(001)-c(4×4)α, at the two atoms of one dimer (bare Ga and bare As)", "r²SCAN+rVV10": -0.97, "HSE06-D3(BJ)": -1.11, "rev-vdW-DF2": -0.7, "RPBE": 0.05}, {"member": "(001)-c(4×4)β, at the two atoms of one dimer (bare As and bare As)", "r²SCAN+rVV10": -0.64, "HSE06-D3(BJ)": -0.83, "rev-vdW-DF2": -0.57, "RPBE": 0.12}, {"member": "(001)-β2(2×4), at the two atoms of one dimer (bare As and bare As)", "note": "Its own record lists a doubt.", "r²SCAN+rVV10": -1.19, "HSE06-D3(BJ)": -1.35, "rev-vdW-DF2": -0.87, "RPBE": -0.07}, {"member": "(110), at two bonded surface atoms (bare Ga and bare As)", "note": "In its lowest product a fragment is also bonded to a further atom of the surface, and other members may have missed such a form.", "r²SCAN+rVV10": -1.23, "HSE06-D3(BJ)": -1.42, "rev-vdW-DF2": -0.94, "RPBE": 0.0, "ωB97M-V": -1.22}, {"member": "(111)A-2×2, at two bonded surface atoms (bare Ga and bare As)", "r²SCAN+rVV10": -0.89, "HSE06-D3(BJ)": -1.04, "rev-vdW-DF2": -0.61, "RPBE": 0.25, "ωB97M-V": -0.87}, {"member": "(111)B-2×2, at two atoms of one trimer (bare As and bare As)", "r²SCAN+rVV10": -0.61, "HSE06-D3(BJ)": -0.8, "rev-vdW-DF2": -0.54, "RPBE": 0.18}], "agreement": {"margin": 0.03, "all methods but RPBE": {"on_each_member's_sign": {"agree": 6, "disagree": 0}, "on_each_pair's_order": {"agree": 14, "disagree": 0, "too_close_to_tell": 1}}, "all methods": {"on_each_member's_sign": {"agree": 1, "disagree": 4, "too_close_to_tell": 1}, "on_each_pair's_order": {"agree": 11, "disagree": 3, "too_close_to_tell": 1}}, "HSE06-D3(BJ) against r²SCAN+rVV10": {"on_each_member's_sign": {"agree": 6, "disagree": 0}, "on_each_pair's_order": {"agree": 14, "disagree": 0, "too_close_to_tell": 1}, "mean_difference": -0.17, "mean_absolute_difference_as_percent_of_the_mean_size": 18.4, "mean_absolute_difference_in_changes_between_members_as_percent_of_their_mean_size": 8.3}, "rev-vdW-DF2 against r²SCAN+rVV10": {"on_each_member's_sign": {"agree": 6, "disagree": 0}, "on_each_pair's_order": {"agree": 14, "disagree": 0, "too_close_to_tell": 1}, "mean_difference": 0.217, "mean_absolute_difference_as_percent_of_the_mean_size": 23.5, "mean_absolute_difference_in_changes_between_members_as_percent_of_their_mean_size": 39.8}, "ωB97M-V against r²SCAN+rVV10": {"on_each_member's_sign": {"agree": 2, "disagree": 0}, "on_each_pair's_order": {"agree": 1, "disagree": 0}, "mean_difference": 0.015, "mean_absolute_difference_as_percent_of_the_mean_size": 1.4, "mean_absolute_difference_in_changes_between_members_as_percent_of_their_mean_size": 2.9}, "RPBE against r²SCAN+rVV10": {"on_each_member's_sign": {"agree": 1, "disagree": 4, "too_close_to_tell": 1}, "on_each_pair's_order": {"agree": 11, "disagree": 3, "too_close_to_tell": 1}, "mean_difference": 1.01, "mean_absolute_difference_as_percent_of_the_mean_size": 109.6, "mean_absolute_difference_in_changes_between_members_as_percent_of_their_mean_size": 72.5}}}, {"quantity": "the reaction energy, in eV", "methods_and_checks": ["Plane-wave PAW DFT on slabs in the DFT code, with no zero-point terms. A learned potential proposed the structures, r²SCAN+rVV10 converged them, and any other method is a single point on those. This sort of step missed our check against measurements. Against 3 measured activation energies of hydrides' and HCl's sticking on Si(001) and Ge(001), with zero-point terms added and the lowest of our mechanisms for each, r²SCAN+rVV10 was off by 0.33 eV on average (98% of their mean size), and too low in each. On the same structures the error was 0.26 eV (77%) in HSE06-D3(BJ), 0.21 eV (62%) in rev-vdW-DF2, 0.19 eV (57%) in RPBE. An apparent activation energy of sticking is only a rough measure of the saddle's energy from the gas. RPBE has no dispersion term, so can put a state that dispersion binds, as it does a large adsorbed molecule, far too high. The methods' agreement is therefore also counted without it."], "members": [{"member": "(001)-c(4×4)α, at the two atoms of one dimer (bare Ga and bare As)", "r²SCAN+rVV10": -1.26, "HSE06-D3(BJ)": -1.48, "rev-vdW-DF2": -1.03, "RPBE": -0.25}, {"member": "(001)-c(4×4)β, at the two atoms of one dimer (bare As and bare As)", "r²SCAN+rVV10": -1.13, "HSE06-D3(BJ)": -1.41, "rev-vdW-DF2": -0.84, "RPBE": 0.08}, {"member": "(001)-β2(2×4), at the two atoms of one dimer (bare As and bare As)", "note": "Its own record lists a doubt.", "r²SCAN+rVV10": -1.31, "HSE06-D3(BJ)": -1.55, "rev-vdW-DF2": -1.03, "RPBE": -0.26}, {"member": "(110), at two bonded surface atoms (bare Ga and bare As)", "note": "In its lowest product a fragment is also bonded to a further atom of the surface, and other members may have missed such a form.", "r²SCAN+rVV10": -1.42, "HSE06-D3(BJ)": -1.66, "rev-vdW-DF2": -1.13, "RPBE": -0.27, "ωB97M-V": -1.41}, {"member": "(111)A-2×2, at two bonded surface atoms (bare Ga and bare As)", "r²SCAN+rVV10": -1.33, "HSE06-D3(BJ)": -1.56, "rev-vdW-DF2": -0.98, "RPBE": -0.13, "ωB97M-V": -1.34}, {"member": "(111)B-2×2, at two atoms of one trimer (bare As and bare As)", "r²SCAN+rVV10": -0.9, "HSE06-D3(BJ)": -1.21, "rev-vdW-DF2": -0.7, "RPBE": 0.17}], "agreement": {"margin": 0.03, "all methods but RPBE": {"on_each_member's_sign": {"agree": 6, "disagree": 0}, "on_each_pair's_order": {"agree": 12, "disagree": 1, "too_close_to_tell": 2}}, "all methods": {"on_each_member's_sign": {"agree": 4, "disagree": 2}, "on_each_pair's_order": {"agree": 10, "disagree": 1, "too_close_to_tell": 4}}, "HSE06-D3(BJ) against r²SCAN+rVV10": {"on_each_member's_sign": {"agree": 6, "disagree": 0}, "on_each_pair's_order": {"agree": 14, "disagree": 0, "too_close_to_tell": 1}, "mean_difference": -0.253, "mean_absolute_difference_as_percent_of_the_mean_size": 20.7, "mean_absolute_difference_in_changes_between_members_as_percent_of_their_mean_size": 18.5}, "rev-vdW-DF2 against r²SCAN+rVV10": {"on_each_member's_sign": {"agree": 6, "disagree": 0}, "on_each_pair's_order": {"agree": 12, "disagree": 1, "too_close_to_tell": 2}, "mean_difference": 0.273, "mean_absolute_difference_as_percent_of_the_mean_size": 22.3, "mean_absolute_difference_in_changes_between_members_as_percent_of_their_mean_size": 28.9}, "ωB97M-V against r²SCAN+rVV10": {"on_each_member's_sign": {"agree": 2, "disagree": 0}, "on_each_pair's_order": {"agree": 1, "disagree": 0}, "mean_difference": 0.0, "mean_absolute_difference_as_percent_of_the_mean_size": 0.7, "mean_absolute_difference_in_changes_between_members_as_percent_of_their_mean_size": 22.2}, "RPBE against r²SCAN+rVV10": {"on_each_member's_sign": {"agree": 4, "disagree": 2}, "on_each_pair's_order": {"agree": 10, "disagree": 1, "too_close_to_tell": 4}, "mean_difference": 1.11, "mean_absolute_difference_as_percent_of_the_mean_size": 91.0, "mean_absolute_difference_in_changes_between_members_as_percent_of_their_mean_size": 47.1}}}]}